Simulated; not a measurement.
{"property": "hyperfine couplings of a paramagnetic defect, as ESR and ENDOR would see them", "host": "silicon", "formula": "Si", "defect": "Au on a site of Si next to S on a site of Si", "symbol": "Au_Si–S_Si", "charge": 1, "spin_S": "1", "method": "Every coupling is calculated by DFT, and not measured, in the plane-wave PAW program VASP 6.6.1 (a patched build), with the tensors as in Szász, Hornos, Marsman and Gali (Phys. Rev. B 88, 075202). Each is under its method's name: the screened hybrid HSE06; DD-PBE0, an unscreened hybrid with a share of 1/ε∞ = 0.089 of exact exchange (with ε∞ from HSE06 in our DFT code); the meta-GGA r²SCAN; or the GGA PBEsol. With less exact exchange a trapped carrier tends to spread further. The cell has 216 sites, on r²SCAN's lattice from our DFT code, with the Γ point alone, a cutoff of 400 eV and the PAW files Au, S_GW and Si_GW. The starting structure and the spin came from an earlier search over sites, shapes and spins, in r²SCAN and HSE06 in our DFT code. HSE06 relaxed it at that spin, aiming at forces under 0.05 eV/Å. Each method was then made self-consistent at that one structure and spin, from HSE06's orbitals. To show the one k-point's error, which is probably smaller in the hybrids, PBEsol was also run on a 2×2×2 Monkhorst–Pack mesh. The contact term includes VASP's perturbative term for the core's polarisation at Au, which VASP finds with a GGA's potential in every method. It leaves out the frozen core's polarisation at S and Si. No quadrupole coupling is given for Au, as the field gradient there depends too much on the PAW file or on spin–orbit coupling. No zero-field splitting is given, since this method can't give one for spins on heavier atoms or on separate anions. The calculation is scalar-relativistic, with no spin–orbit coupling, and so has no g shift and no orbital term. It has no vibrations either. Nuclear spins, moments and abundances are from EasySpin's table, after Stone (IAEA INDC(NDS)-0658 and 0650).", "lab_check": "For transition-metal guests' own nuclei, the method missed its check against 28 measured couplings: HSE06's median error in a coupling's size was 39%, with 8 within 30%. DD-PBE0's was 39%, r²SCAN's 51% and PBEsol's 48%. Even the 16 d³ and d⁵ ions of V to Fe, which have little orbital moment, were all too small in size in HSE06, by 30 to 57%. The 5 d⁷ and d⁸ ions of Co, Ni and Cu, whose orbital term is left out, were all too large, by 15 to 216%. For nuclei other than transition-metal guests' own, the method passed its check against 73 measured couplings of 45 centres: HSE06's median error in a coupling's size was 7%, with 65 within 30%. DD-PBE0's was 7%, r²SCAN's 10% and PBEsol's 19%. HSE06's median error in 16 measured quadrupole couplings' sizes was 8%, and 58 of 71 centres had the point group of their source's model. Signs weren't checked, and many of the measured values were read from abstracts or from others' tables. Another 8 measured centres have no finished calculation.", "known_error": "In tests in HSE06 on a few centres, the largest coupling of the atom with the most spin changed by up to 7% in a cell twice as large (5 centres, in SiC, AlN, Si₃N₄ and HfO₂), by up to 3% with a higher cutoff and finer grids (9 centres), and by under 1% when relaxed further (10). In the first two of those tests, weaker couplings changed by up to 11% and 6%. All of those were at the Γ point. For five more centres in smaller cells of InGaZnO₄, In₂O₃ and ZnO, three of them at a mean-value point, the higher cutoff and finer grids changed none by over 4%. In narrower gaps the spin reaches further, and the errors are larger: for Se⁺ in Si, in PBEsol, 512 sites on a mesh changed the nearest Si's coupling by about 20%, and a weaker one by over a factor of two. Each PAW file was tested on a few small radicals or free ions, against all-electron X2C in PySCF in the same functional, with the coupling's operator by our own code. Each isotope below has VASP's error in a for the worst test with s-like spin, and for the worst with pure p or d spin, whose a comes from polarisation alone, where there was such a test. Those errors are percentages of the all-electron HSE06 value, and a positive one lies on the side away from zero. With p or d spin, much of r²SCAN's and PBEsol's difference from HSE06 in a is this error in the core's treatment, so b and the atoms' spins compare the functionals more fairly. The field gradients weren't tested in that way. Quadrupole couplings of B, Zn, Ga, Ge and In may be somewhat off. Searching 61 defects again, with three times the random moves, found a lower state at 7 of their 183 stable charges (4%).", "definitions": "Couplings are for H = S·A·I, with the state's whole spin S, and include the sign of the isotope's magnetic moment. The isotropic part a is the contact term. The axial part b is half of the dipolar principal value of largest size, so an axial tensor has a + 2b along its axis and a − b across it. At g = 2, 28.0 MHz splits a line by 1 mT. Vzz is the electric field gradient's principal value of largest size, and η is |Vxx − Vyy|/|Vzz|. In the methods other than HSE06, b and Vzz are from the principal values whose axes lie nearest to HSE06's. An atom's spin is the net spin, in electrons, of all the space that is nearer to it than to any other atom, so a vacancy's is shared among its neighbours. The parts by angular momentum are those within its PAW sphere, which misses much of a diffuse orbital and can take in some of a neighbour's. Places are in Å from the defect's middle. They and the axes are in the Cartesian frame of the primitive cell below. A small v is a vacancy.", "notes": ["Another state, with S = 0, was relaxed too, and in HSE06 lies 0.03 eV above this one, which is too close to tell which is the ground state.", "Spin lies in the d shell of Au. Except in high-spin d⁵ and octahedral d³, the missing orbital term can change its couplings by up to a factor of three, or even their sign."], "structure_in_HSE06": {"in_words": "One Au lies on a 4-fold site of Si, with 3 Si at 2.40 Å and 1 S at 2.71 Å. One S lies on a 4-fold site of Si, with 3 Si at 2.32 Å and 1 Au at 2.71 Å. Those two atoms are 2.71 Å apart.", "atoms_as_element_x_y_z_spin": ["Au -0.78 -0.78 0.78 0.38", "S 0.78 0.78 -0.78 0.02", "Si 2.05 2.05 0.69 0.00", "Si 2.05 -0.69 -2.05 0.00", "Si -0.69 2.05 -2.05 0.00", "Si -2.15 0.65 2.15 0.26", "Si 0.65 -2.15 2.15 0.26", "Si -2.15 -2.15 -0.65 0.26"]}, "spin_on_all_atoms_by_element": {"HSE06": {"Au": 0.38, "S": 0.02, "Si": 1.6}, "DD-PBE0": {"Au": 0.36, "S": 0.02, "Si": 1.62}, "r²SCAN": {"Au": 0.36, "S": 0.02, "Si": 1.62}, "PBEsol": {"Au": 0.32, "S": 0.02, "Si": 1.66}, "PBEsol on the mesh": {"Au": 0.33, "S": 0.02, "Si": 1.65}}, "isotopes": {"¹⁹⁷Au": {"I": "3/2", "γ/2π_MHz/T": 0.741, "Q_barn": 0.547, "natural_abundance_percent": 100.0, "tests_on_radicals": {"with pure d spin": {"all_electron_a_in_HSE06_MHz": -179, "VASP's_error_percent": {"HSE06": -9, "PBEsol": 14}}, "with s-like spin": {"all_electron_a_in_HSE06_MHz": 2786, "VASP's_error_percent": {"HSE06": 5, "r²SCAN": 8, "PBEsol": 12}}, "VASP's_error_in_b_in_HSE06_percent": 25}}, "³³S": {"I": "3/2", "γ/2π_MHz/T": 3.272, "Q_barn": -0.0678, "natural_abundance_percent": 0.76, "tests_on_radicals": {"with s-like spin": {"all_electron_a_in_HSE06_MHz": 230, "VASP's_error_percent": {"HSE06": 1, "r²SCAN": -3, "PBEsol": 3}}, "with pure p spin": {"all_electron_a_in_HSE06_MHz": 34.3, "VASP's_error_percent": {"HSE06": -1, "r²SCAN": -18, "PBEsol": 18}}, "VASP's_error_in_b_in_HSE06_percent": 0}}, "²⁹Si": {"I": "1/2", "γ/2π_MHz/T": -8.465, "natural_abundance_percent": 4.6832, "tests_on_radicals": {"with s-like spin": {"all_electron_a_in_HSE06_MHz": -416, "VASP's_error_percent": {"HSE06": 1, "r²SCAN": -5, "PBEsol": 2}}, "with pure p spin": {"all_electron_a_in_HSE06_MHz": -145, "VASP's_error_percent": {"HSE06": 3, "r²SCAN": -15, "PBEsol": 8}}, "VASP's_error_in_b_in_HSE06_percent": -1}}}, "about_the_shells": "No symmetry was imposed on the runs. The approximate point group has those of the crystal's operations that keep the nearby atoms within 0.07 Å (0.2 Å in a flexible network, if its bonds match), and the main spins and their couplings within 15%, in HSE06 or on a mesh if one was run. Spins and tensors are averaged over it, since the supercell and its k-point often have less symmetry than the defect. Where they split like nuclei by more than that, the group found is too low. A shell is the nuclei of one element that lie about as far from the defect's middle and whose principal values match within about 5% of the largest, by symmetry or by chance. Its values are their mean, and its place, neighbours and axis are those of one of them. Only the defect's own atoms, those with the most spin and the most strongly coupled are given, and none that lies nearly as close to the defect's image in the next cell. The values are for one frozen structure, whose spin can be gathered on fewer atoms than ESR finds. A real centre that hops or tunnels between like distortions shows their average, and one on another of the host's sites may differ.", "approximate_point_group": "C3v", "shells": [{"nucleus": "¹⁹⁷Au", "count": 1, "role": "the defect's own and the one with the most spin in HSE06", "place_Å": "-0.78 -0.78 0.78", "neighbours": "3 Si at 2.40 Å and 1 S at 2.71 Å", "spin_on_each_atom": {"HSE06": 0.383, "DD-PBE0": 0.359, "r²SCAN": 0.359, "PBEsol": 0.321, "PBEsol on the mesh": 0.333}, "spin_in_its_sphere_in_HSE06": {"s": -0.01, "p": 0.178, "d": 0.077}, "isotropic_a_MHz": {"HSE06": -54.0, "DD-PBE0": -39.2, "r²SCAN": -57.4, "PBEsol": -19.8, "PBEsol on the mesh": -20.8}, "core's_part_of_a_in_HSE06_MHz": -4.35, "axial_b_MHz": {"HSE06": -11.2, "DD-PBE0": -10.2, "r²SCAN": -10.5, "PBEsol": -8.92, "PBEsol on the mesh": -9.24}, "principal_values_in_HSE06_MHz": [-76.3, -42.8, -42.8], "axis_of_b_in_HSE06": "0.58 0.58 -0.58"}, {"nucleus": "³³S", "count": 1, "role": "the defect's own", "place_Å": "0.78 0.78 -0.78", "from_the_nearest_atom_with_the_most_spin_Å": 2.71, "neighbours": "3 Si at 2.32 Å and 1 Au at 2.71 Å", "spin_on_each_atom": {"HSE06": 0.02, "DD-PBE0": 0.021, "r²SCAN": 0.02, "PBEsol": 0.024, "PBEsol on the mesh": 0.022}, "spin_in_its_sphere_in_HSE06": {"s": -0.001, "d": 0.003}, "isotropic_a_MHz": {"HSE06": -2.08, "DD-PBE0": -1.56, "r²SCAN": -0.74, "PBEsol": -1.07, "PBEsol on the mesh": -1.1}, "axial_b_MHz": {"HSE06": -0.45, "DD-PBE0": -0.42, "r²SCAN": -0.42, "PBEsol": -0.45, "PBEsol on the mesh": -0.32}, "principal_values_in_HSE06_MHz": [-2.98, -1.62, -1.62], "axis_of_b_in_HSE06": "0.58 0.58 -0.58", "quadrupole_coupling_eQVzz/h_MHz": {"HSE06": 19.7, "DD-PBE0": 19.4, "r²SCAN": 19.4, "PBEsol": 18.5, "PBEsol on the mesh": 17.9}, "η_in_HSE06": 0.0}, {"nucleus": "²⁹Si", "count": 3, "place_Å": "0.65 -2.15 2.15", "from_the_nearest_atom_with_the_most_spin_Å": 2.4, "neighbours": "3 Si at 2.33 to 2.34 Å and 1 Au at 2.40 Å", "spin_on_each_atom": {"HSE06": 0.262, "DD-PBE0": 0.24, "r²SCAN": 0.247, "PBEsol": 0.21, "PBEsol on the mesh": 0.214}, "spin_in_its_sphere_in_HSE06": {"s": 0.013, "p": 0.095, "d": 0.004}, "isotropic_a_MHz": {"HSE06": -49.8, "DD-PBE0": -42.3, "r²SCAN": -50.3, "PBEsol": -36.9, "PBEsol on the mesh": -41.2}, "axial_b_MHz": {"HSE06": -15.4, "DD-PBE0": -13.9, "r²SCAN": -14.4, "PBEsol": -11.8, "PBEsol on the mesh": -12.0}, "principal_values_in_HSE06_MHz": [-80.5, -34.5, -34.3], "axis_of_b_in_HSE06": "0.62 -0.56 0.56"}, {"nucleus": "²⁹Si", "count": 6, "place_Å": "-4.82 -2.09 -3.36", "from_the_nearest_atom_with_the_most_spin_Å": 5.93, "neighbours": "4 Si at 2.35 to 2.36 Å", "spin_on_each_atom": {"HSE06": 0.035, "DD-PBE0": 0.035, "r²SCAN": 0.036, "PBEsol": 0.035, "PBEsol on the mesh": 0.036}, "spin_in_its_sphere_in_HSE06": {"s": 0.003, "p": 0.014, "d": 0.001}, "isotropic_a_MHz": {"HSE06": -11.1, "DD-PBE0": -10.7, "r²SCAN": -13.1, "PBEsol": -11.2, "PBEsol on the mesh": -12.8}, "axial_b_MHz": {"HSE06": -2.35, "DD-PBE0": -2.34, "r²SCAN": -2.39, "PBEsol": -2.24, "PBEsol on the mesh": -2.14}, "principal_values_in_HSE06_MHz": [-15.8, -8.91, -8.59], "axis_of_b_in_HSE06": "0.61 0.50 0.62"}, {"nucleus": "²⁹Si", "count": 6, "place_Å": "-3.46 -0.74 -1.98", "from_the_nearest_atom_with_the_most_spin_Å": 3.85, "neighbours": "4 Si at 2.34 to 2.36 Å", "spin_on_each_atom": {"HSE06": 0.043, "DD-PBE0": 0.044, "r²SCAN": 0.041, "PBEsol": 0.045, "PBEsol on the mesh": 0.046}, "spin_in_its_sphere_in_HSE06": {"s": 0.002, "p": 0.011, "d": 0.004}, "isotropic_a_MHz": {"HSE06": -7.96, "DD-PBE0": -7.69, "r²SCAN": -10.1, "PBEsol": -8.08, "PBEsol on the mesh": -10.6}, "axial_b_MHz": {"HSE06": -2.18, "DD-PBE0": -2.14, "r²SCAN": -2.1, "PBEsol": -2.02, "PBEsol on the mesh": -1.95}, "principal_values_in_HSE06_MHz": [-12.3, -5.97, -5.59], "axis_of_b_in_HSE06": "0.65 -0.46 0.61"}, {"nucleus": "²⁹Si", "count": 3, "place_Å": "-4.83 -4.83 -0.63", "from_the_nearest_atom_with_the_most_spin_Å": 5.9, "neighbours": "4 Si at 2.35 to 2.36 Å", "spin_on_each_atom": {"HSE06": 0.019, "DD-PBE0": 0.02, "r²SCAN": 0.02, "PBEsol": 0.021, "PBEsol on the mesh": 0.02}, "spin_in_its_sphere_in_HSE06": {"s": 0.001, "p": 0.008}, "isotropic_a_MHz": {"HSE06": -5.78, "DD-PBE0": -5.43, "r²SCAN": -6.76, "PBEsol": -5.16, "PBEsol on the mesh": -6.43}, "axial_b_MHz": {"HSE06": -1.38, "DD-PBE0": -1.43, "r²SCAN": -1.45, "PBEsol": -1.44, "PBEsol on the mesh": -1.38}, "principal_values_in_HSE06_MHz": [-8.53, -4.46, -4.33], "axis_of_b_in_HSE06": "0.57 0.57 0.59"}, {"nucleus": "²⁹Si", "count": 6, "place_Å": "4.72 -6.18 0.73", "from_the_nearest_atom_with_the_most_spin_Å": 7.7, "neighbours": "4 Si at 2.35 to 2.36 Å", "spin_on_each_atom": {"HSE06": 0.015, "DD-PBE0": 0.016, "r²SCAN": 0.016, "PBEsol": 0.017, "PBEsol on the mesh": 0.017}, "spin_in_its_sphere_in_HSE06": {"s": 0.001, "p": 0.006, "d": 0.001}, "isotropic_a_MHz": {"PBEsol": -3.53, "PBEsol on the mesh": -5.89}, "axial_b_MHz": {"HSE06": -1.04, "DD-PBE0": -1.11, "r²SCAN": -1.13, "PBEsol": -1.19, "PBEsol on the mesh": -0.89}, "principal_values_in_HSE06_MHz": [-5.59, -2.53, -2.41], "axis_of_b_in_HSE06": "0.66 -0.66 -0.35"}, {"nucleus": "²⁹Si", "count": 3, "place_Å": "-0.74 -3.48 3.48", "from_the_nearest_atom_with_the_most_spin_Å": 3.81, "neighbours": "4 Si at 2.33 to 2.36 Å", "spin_on_each_atom": {"HSE06": 0.006, "DD-PBE0": 0.008, "r²SCAN": 0.005, "PBEsol": 0.011, "PBEsol on the mesh": 0.011}, "spin_in_its_sphere_in_HSE06": {"s": -0.001, "p": -0.001, "d": 0.002}, "isotropic_a_MHz": {"HSE06": 3.46, "DD-PBE0": 2.77, "r²SCAN": 2.5, "PBEsol": 1.9, "PBEsol on the mesh": 1.77}, "axial_b_MHz": {"HSE06": -0.41, "DD-PBE0": -0.47, "r²SCAN": -0.44, "PBEsol": -0.54, "PBEsol on the mesh": -0.53}, "principal_values_in_HSE06_MHz": [4.23, 3.5, 2.64]}], "agreement_between_methods": {"about": "Each is against HSE06. The overlap is 1 − Σ|s − s′|/Σ(|s| + |s′|) over all atoms, and is 1 where their spins are the same. The counts and the mean are over the shells above that have a principal value of 5 MHz or more in HSE06, and the mean is of the changes' sizes, in the principal value whose axis lies nearest to that of HSE06's largest.", "DD-PBE0": {"overlap_of_the_atoms'_spins": 0.96, "shells_with_the_same_sign_of_a": "6 of 6", "same_strongest_shell": true, "mean_change_in_the_largest_principal_value_percent": 7}, "r²SCAN": {"overlap_of_the_atoms'_spins": 0.96, "shells_with_the_same_sign_of_a": "6 of 6", "same_strongest_shell": true, "mean_change_in_the_largest_principal_value_percent": 11}, "PBEsol": {"overlap_of_the_atoms'_spins": 0.89, "shells_with_the_same_sign_of_a": "6 of 6", "same_strongest_shell": true, "mean_change_in_the_largest_principal_value_percent": 15}}, "host_crystal": {"space_group": "Fd-3m", "primitive_cell_Å": ["0.0000 2.7221 -2.7221", "-2.7221 -2.7221 0.0000", "0.0000 2.7221 2.7221"], "supercell_matrix": [[-3, -6, -3], [-3, 0, 3], [-3, 0, -3]], "nearest_image_Å": 16.3}, "run_times": ["a rough start in PBEsol or PBEsol+U, an HSE06 relaxation, and the couplings in HSE06 and then in the three other methods, and in PBEsol on a mesh, in VASP (216 atoms): 5,420 s on 32 vCPUs (Intel Xeon).", "a rough start in PBEsol or PBEsol+U and an HSE06 relaxation of the other state, in VASP (216 atoms): 2,823 s on 32 vCPUs (AMD EPYC)."]}